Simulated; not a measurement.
{"series": "Guests making the same hops into vacancies of amorphous Ru₅₀Zr₅₀, in which only the guest changes", "guest": "Ti", "host": "amorphous Ru₅₀Zr₅₀", "what": "One Ti atom on a site of Ru or Zr, hopping into a vacancy of that site's element beside it. A real glass needn't diffuse by vacancies, which can close up, above all when it's warm.", "method": "Plane-wave PAW DFT in our DFT code, in neutral cells at the host's own lattice, with a Gaussian smearing of 0.1 eV and no vibrational terms. r²SCAN relaxed the atoms to about 0.025 eV/Å, and ran climbing-image elastic bands to 0.06, at the one k-point (¼, ¼, ¼) and without the program's default test that a top has only one unstable direction. Its energies are single points with a search for lower electronic states, on a shifted 2×2×2 mesh, with a smooth cutoff centred on 510 eV, and are extrapolated to no smearing. PBEsol and RPBE have the same structures, scaled to the host's volume in that functional, with no relaxation or search of their own, so a very low barrier can come out negative. They start from r²SCAN's state, or for a foreign guest from V to Ni afresh, with a moment on it.", "search": "The learned potential PET-MAD-S 1.6 tried 24 random vacancies, each with up to three of its nearest like atoms. 14 stayed open at both ends of a hop with a barrier, and each took its easiest such hop. r²SCAN ran 12 of them for the host's own atom, and these are among those that it confirmed. So they aren't a fair sample of all its sites, and probably favour that atom over a guest. A guest starts from that atom's band. The potential also relaxed three bowed paths for it, and r²SCAN ran the lowest that went another way, if that was about as low. Other neighbours' hops, and the vacancy's way back round the guest, weren't tried.", "definitions": "The substitution energy is that of exchanging a host atom for the guest, with both elements as reservoirs. It and the binding count from any lower state to which the host relaxed once its atom was put back (host_settled_by_eV). A vacancy's formation energy is against its own element too. The binding is positive where the guest makes the vacancy cheaper to form. The barrier is the path's top over its start. The activation over the host's own atom is the guest's barrier, less that atom's on the same hop and less the binding. An element's reference is its crystal, relaxed in each functional: hexagonal close-packed Ti; hexagonal close-packed Ru; hexagonal close-packed Zr. A rate is (kT/h) exp(−barrier/kT), with that prefactor assumed, for a guest that is already at the start. It ignores the hop back, and so is no rate of diffusion. Neighbours lie within 0.45 Å of the sum of the two covalent radii. Charges and volumes are Bader's, and are null where the program warned of unstable basins at or beside the guest, and for Be, whose charges proved erratic. Moments are Hirshfeld's, and in a host that is otherwise no magnet a small one on the cell alone may be an artefact. atoms_near lists those within 3.6 Å of the guest, by their x, y and z from it in Å. band is at the one k-point, and gives each image's distance of the guest from its start in Å, and its energy in eV. Of the other bands, an unfinished one was usually stopped as too high, so its top is no saddle, and one to no well ends under 0.05 eV below its top. band's_warnings are the program's own codes. estimated_change_at_a_relaxed_volume_eV comes from the pressures and the bulk modulus, and isn't included in any value.", "lab_check": "This missed its check. In 14 cases in glasses of metals alone, changes between guests in the main method's mean activation over the host's own atom were set against those in measured activation energies of diffusion (Hahn et al., 1987; Dörner and Mehrer, 1991; Sharma et al., 1994; Faupel et al., 2003). They were off by a mean of 0.28 eV, or 99% of their measured size, and 3 of the 6 over 0.3 eV had the right sign. No barrier, binding, substitution energy or vacancy's energy was checked by itself.", "known_errors": "Sites differ, and one guest's barriers in one host scatter by a median 60% of their mean. A missed path leaves a barrier too high. Twice as many bowed paths from another seed moved 48 barriers by a mean of 0.000 eV (0.0% of their mean size). Going from the one k-point to the mesh moved 1309 barriers of voids and vacancies by a mean of 0.05 eV (5% of their mean size), and a 3×3×3 mesh then moved 16 voids' barriers by a mean of 0.02 eV (1% of their mean size). VASP's r²SCAN, on the same structures, differed from 23 barriers by a mean of 0.005 eV (0.5% of their mean size). The test of a top's order left 13 voids' barriers unchanged, 12 of them in metallic glasses. Three more, in trial cells of nitrides, gave no comparison, as the repeat found a lower start. No larger cell was tried.", "the_host": {"cells": "3 periodic cells with no surface, chosen from four or five for a low energy and no strong Bragg peak, though so small a cell can be partly ordered or demixed. Learned potentials quenched them from the melt (NEP89, under 1 GPa, at about 7 and 30 K/ps; PET-MAD-S 1.6 at about 50 K/ps). The learned PET-MAD-S 1.6 annealed each briefly and kept whichever of 570 or more local disturbances, swaps of unlike atoms among them, lowered it, and r²SCAN relaxed it to about zero stress. Such a glass can still settle further, and a deposited film can be more porous, less pure or crystalline.", "atoms_in_a_cell": {"Ru": 50, "Zr": 50}, "in_r²SCAN_without_spin": {"density_g_cm3": 8.82, "one_cell's_rough_bulk_modulus_GPa": 170, "states_at_the_Fermi_level_per_eV_and_atom": 0.71}}, "over_the_hops": {"on_Ru_sites": {"substitution_energy_eV": {"count": 3, "mean": {"r²SCAN": 0.5, "PBEsol": 0.42, "RPBE": 0.46}, "r²SCAN's_range": [-0.44, 1.07], "r²SCAN's_standard_error": 0.48, "methods'_agreement_beyond_0.05_eV": {"on_each_member's_sign": {"agree": 3, "disagree": 0}, "on_each_pair's_order": {"agree": 3, "disagree": 0}}}, "binding_to_the_vacancy_eV": {"count": 3, "mean": {"r²SCAN": -0.44, "PBEsol": -0.42, "RPBE": -0.4}, "r²SCAN's_range": [-0.61, -0.25], "r²SCAN's_standard_error": 0.11, "methods'_agreement_beyond_0.05_eV": {"on_each_member's_sign": {"agree": 3, "disagree": 0}, "on_each_pair's_order": {"agree": 3, "disagree": 0}}}, "barrier_eV": {"count": 3, "mean": {"PBEsol": 1.28, "RPBE": 1.33}, "r²SCAN's_range": [1.0], "r²SCAN's_standard_error": 0.35, "methods'_agreement_beyond_0.05_eV": {"on_each_member's_sign": {"agree": 3, "disagree": 0}, "on_each_pair's_order": {"agree": 3, "disagree": 0}}}, "activation_over_the_host's_own_atom_eV": {"count": 3, "mean": {"PBEsol": 0.68, "RPBE": 0.78}, "r²SCAN's_range": [0.6, 1.11], "r²SCAN's_standard_error": 0.15, "methods'_agreement_beyond_0.05_eV": {"on_each_member's_sign": {"agree": 3, "disagree": 0}, "on_each_pair's_order": {"agree": 2, "disagree": 0, "too_close_to_tell": 1}}}}, "on_Zr_sites": {"substitution_energy_eV": {"count": 1, "mean": {"r²SCAN": 0.23, "PBEsol": 0.26, "RPBE": 0.25}, "methods'_agreement_beyond_0.05_eV": {"on_each_member's_sign": {"agree": 1, "disagree": 0}}}, "binding_to_the_vacancy_eV": {"count": 1, "mean": {"r²SCAN": -0.18, "PBEsol": -0.16, "RPBE": -0.14}, "methods'_agreement_beyond_0.05_eV": {"on_each_member's_sign": {"agree": 1, "disagree": 0}}}, "barrier_eV": {"count": 1, "mean": {"r²SCAN": 0.39, "PBEsol": 0.34, "RPBE": 0.35}, "methods'_agreement_beyond_0.05_eV": {"on_each_member's_sign": {"agree": 1, "disagree": 0}}}, "activation_over_the_host's_own_atom_eV": {"count": 1, "mean": {"r²SCAN": 0.23, "PBEsol": 0.18, "RPBE": 0.17}, "methods'_agreement_beyond_0.05_eV": {"on_each_member's_sign": {"agree": 1, "disagree": 0}}}}}, "hops": [{"hop": 1, "cell": 1, "between_sites_of": "Ru", "barrier_eV": {"r²SCAN": 1.18, "PBEsol": 1.13, "RPBE": 1.09}, "end_over_start_eV": {"r²SCAN": 1.01, "PBEsol": 1.12, "RPBE": 1.06}, "substitution_energy_eV": {"r²SCAN": -0.44, "PBEsol": -0.48, "RPBE": -0.41}, "binding_to_the_vacancy_eV": {"r²SCAN": -0.46, "PBEsol": -0.3, "RPBE": -0.33}, "activation_over_the_host's_own_atom_eV": {"r²SCAN": 1.11, "RPBE": 0.92}, "barrier_of_the_host's_own_atom_eV": {"r²SCAN": 0.53, "PBEsol": 0.56, "RPBE": 0.5}, "vacancy's_formation_energy_with_no_guest_eV": {"r²SCAN": 1.42, "PBEsol": 1.46, "RPBE": 1.37}, "log10_of_the_hop's_rate_per_s": {"100 °C": {"r²SCAN": -3.0, "PBEsol": -2.4, "RPBE": -1.9, "spread": 1.1}, "400 °C": {"r²SCAN": 4.3, "PBEsol": 4.7, "RPBE": 5.0, "spread": 0.7}}, "in_r²SCAN": {"with_no_vacancy": {"distance_from_the_site_Å": 0.5, "neighbours": {"Ru": {"count": 4, "shortest_Å": 2.5, "mean_Å": 2.6}, "Zr": {"count": 7, "shortest_Å": 2.99, "mean_Å": 3.15}}, "charge_e": 1.09, "volume_Å³": 12.3, "moment_μB": 0.0}, "at_the_start": {"neighbours": {"Ru": {"count": 4, "shortest_Å": 2.43, "mean_Å": 2.67}, "Zr": {"count": 8, "shortest_Å": 2.86, "mean_Å": 3.2}}, "charge_e": 0.99, "volume_Å³": 13.4, "moment_μB": 0.0, "atoms_near": "Ru -2.25 -0.87 -0.34; Ru 1.86 -1.36 1.06; Ru -1.77 1.68 -1.32; Zr -0.78 -2.35 1.44; Ru 0.06 -0.26 2.93; Zr 1.00 2.19 -1.75; Zr 1.79 1.73 1.90; Zr -2.37 0.45 2.04; Zr -0.97 -0.38 -3.05; Zr -0.41 -2.93 -1.56; Zr -1.03 3.13 0.65; Zr 2.68 -1.76 -1.44"}, "at_the_top": {"neighbours": {"Ru": {"count": 3, "shortest_Å": 2.43, "mean_Å": 2.75}, "Zr": {"count": 9, "shortest_Å": 2.94, "mean_Å": 3.24}}, "charge_e": 0.85, "volume_Å³": 14.8, "moment_μB": 0.0}, "moving_most_across_the_top": "the guest", "at_the_end": {"neighbours": {"Ru": {"count": 3, "shortest_Å": 2.43, "mean_Å": 2.49}, "Zr": {"count": 7, "shortest_Å": 2.79, "mean_Å": 3.08}}, "charge_e": 0.65, "volume_Å³": 14.6, "moment_μB": 0.0}, "jump_Å": 3.42, "neighbours_left_behind": 9, "other_atoms_that_moved_over_1_Å": [], "band": [[0.0, 0.0], [0.1, 0.19], [0.4, 0.42], [0.9, 0.7], [1.8, 1.02], [2.3, 1.17], [3.0], [3.2, 0.98], [3.5, 1.07], [3.4, 1.07]], "band's_warnings": ["neb_end_point"], "moved_with_spin": false, "rise_in_the_cell's_pressure_from_start_to_top_GPa": 0.07, "estimated_change_at_a_relaxed_volume_eV": {"barrier": 0.0}}}, {"hop": 2, "cell": 1, "between_sites_of": "Ru", "doubts": ["Some of these results are doubtful; see the notes after them."], "barrier_eV": {"r²SCAN": 1.0, "PBEsol": 0.73, "RPBE": 0.86}, "end_over_start_eV": {"r²SCAN": 0.61, "PBEsol": 0.47, "RPBE": 0.51}, "substitution_energy_eV": {"r²SCAN": 0.89, "PBEsol": 0.76, "RPBE": 0.8}, "binding_to_the_vacancy_eV": {"r²SCAN": -0.61, "PBEsol": -0.76, "RPBE": -0.64}, "activation_over_the_host's_own_atom_eV": {"r²SCAN": 0.6, "PBEsol": 0.47, "RPBE": 0.54}, "barrier_of_the_host's_own_atom_eV": {"r²SCAN": 1.02, "PBEsol": 1.01}, "vacancy's_formation_energy_with_no_guest_eV": {"r²SCAN": 0.53, "PBEsol": 0.53, "RPBE": 0.5}, "log10_of_the_hop's_rate_per_s": {"100 °C": {"r²SCAN": -0.6, "PBEsol": 3.0, "RPBE": 1.3, "spread": 3.6}, "400 °C": {"r²SCAN": 5.6, "PBEsol": 7.7, "RPBE": 6.7, "spread": 2.1}}, "in_r²SCAN": {"with_no_vacancy": {"distance_from_the_site_Å": 0.2, "neighbours": {"Ru": {"count": 4, "shortest_Å": 2.3, "mean_Å": 2.79}, "Zr": {"count": 7, "shortest_Å": 2.87, "mean_Å": 2.99}}, "charge_e": 0.88, "volume_Å³": 12.7, "moment_μB": 0.0}, "at_the_start": {"neighbours": {"Ru": {"count": 2, "shortest_Å": 2.35, "mean_Å": 2.52}, "Zr": {"count": 7, "shortest_Å": 2.83, "mean_Å": 3.04}}, "charge_e": 0.51, "volume_Å³": 17.1, "moment_μB": 0.5, "cell's_moment_μB": 0.7, "moment's_size_in_each_method_μB": {"r²SCAN": 0.5, "PBEsol": 0.0, "RPBE": 0.0}, "atoms_near": "Ru 0.12 1.54 1.77; Ru 1.73 -2.05 -0.16; Zr 2.05 1.95 0.01; Zr 0.80 -1.06 -2.52; Zr 1.57 -1.08 2.29; Zr -0.86 -2.78 0.72; Zr -1.88 -0.11 2.57; Zr -2.09 2.42 -0.01; Zr -2.96 -0.72 -1.19; Ru 2.99 0.38 -1.80"}, "at_the_top": {"neighbours": {"Ru": {"count": 2, "shortest_Å": 2.51, "mean_Å": 2.81}, "Zr": {"count": 7, "shortest_Å": 2.73, "mean_Å": 2.97}}, "charge_e": 0.33, "volume_Å³": 18.1, "moment_μB": 0.7, "cell's_moment_μB": 1.0, "moment's_size_in_each_method_μB": {"r²SCAN": 0.7, "PBEsol": 0.0, "RPBE": 0.0}, "atoms_near": "Ru -2.45 0.50 -0.25; Zr -1.22 1.54 1.89; Zr -0.97 -0.28 -2.70; Zr 2.45 -0.01 1.61; Zr 2.34 0.95 -1.61; Zr -2.23 -2.06 0.19; Zr 1.79 -2.36 -0.79; Ru 1.27 2.60 1.16; Zr -0.17 2.95 -1.10"}, "moving_most_across_the_top": "the guest", "at_the_end": {"neighbours": {"Ru": {"count": 5, "shortest_Å": 2.52, "mean_Å": 2.95}, "Zr": {"count": 7, "shortest_Å": 2.62, "mean_Å": 3.11}}, "charge_e": 0.68, "volume_Å³": 15.5, "moment_μB": 0.7, "cell's_moment_μB": 0.7, "moment's_size_in_each_method_μB": {"r²SCAN": 0.6, "PBEsol": 0.0, "RPBE": 0.1}}, "jump_Å": 3.35, "neighbours_left_behind": 5, "other_atoms_that_moved_over_1_Å": ["Zr 1.2", "Zr 1.1"], "band": [[0.0, 0.0], [0.4, 0.25], [0.8, 0.57], [1.6, 0.71], [2.2, 0.91], [2.8, 0.76], [3.4, 0.31]], "moved_with_spin": false, "rise_in_the_cell's_pressure_from_start_to_top_GPa": -0.34, "estimated_change_at_a_relaxed_volume_eV": {"barrier": 0.01}}, "notes_on_the_results": {"doubts": ["At the end, the guest lies over 1 Å from its place in the hop of the host's own atom."]}}, {"hop": 3, "cell": 2, "between_sites_of": "Zr", "barrier_eV": {"r²SCAN": 0.39, "PBEsol": 0.34, "RPBE": 0.35}, "end_over_start_eV": {"r²SCAN": -0.1, "PBEsol": -0.14, "RPBE": -0.08}, "substitution_energy_eV": {"r²SCAN": 0.23, "PBEsol": 0.26, "RPBE": 0.25}, "binding_to_the_vacancy_eV": {"r²SCAN": -0.18, "PBEsol": -0.16, "RPBE": -0.14}, "activation_over_the_host's_own_atom_eV": {"r²SCAN": 0.23, "PBEsol": 0.18, "RPBE": 0.17}, "barrier_of_the_host's_own_atom_eV": {"r²SCAN": 0.35, "PBEsol": 0.32, "RPBE": 0.33}, "vacancy's_formation_energy_with_no_guest_eV": {"r²SCAN": 3.12, "PBEsol": 3.28, "RPBE": 2.94}, "log10_of_the_hop's_rate_per_s": {"100 °C": {"r²SCAN": 7.6, "PBEsol": 8.4, "RPBE": 8.1, "spread": 0.8}, "400 °C": {"r²SCAN": 10.2, "PBEsol": 10.6, "RPBE": 10.5, "spread": 0.4}}, "in_r²SCAN": {"with_no_vacancy": {"distance_from_the_site_Å": 0.0, "neighbours": {"Ru": {"count": 7, "shortest_Å": 2.37, "mean_Å": 2.83}, "Zr": {"count": 8, "shortest_Å": 3.07, "mean_Å": 3.37}}, "charge_e": 1.29, "volume_Å³": 11.2, "moment_μB": 0.0}, "at_the_start": {"neighbours": {"Ru": {"count": 8, "shortest_Å": 2.46, "mean_Å": 2.91}, "Zr": {"count": 6, "shortest_Å": 3.1, "mean_Å": 3.32}}, "charge_e": 1.32, "volume_Å³": 11.5, "moment_μB": 0.0, "atoms_near": "Ru 0.72 -1.92 -1.36; Ru -2.58 -0.20 -0.04; Ru 1.58 1.08 -1.88; Ru -1.44 2.19 0.66; Ru 1.74 -0.03 2.42; Ru 2.92 0.91 0.31; Zr -1.85 1.23 -2.16; Zr 2.33 -2.06 0.96; Zr 0.73 2.42 2.06; Zr 0.41 3.11 -1.02; Zr -1.44 -2.94 0.62; Ru -0.09 -0.36 -3.36; Ru 0.11 -2.17 2.67"}, "at_the_top": {"neighbours": {"Ru": {"count": 6, "shortest_Å": 2.41, "mean_Å": 2.79}, "Zr": {"count": 5, "shortest_Å": 3.01, "mean_Å": 3.34}}, "charge_e": 1.3, "volume_Å³": 12.0, "moment_μB": 0.0, "atoms_near": "Ru -2.13 -0.35 -1.06; Ru -0.95 2.29 -0.46; Ru 0.73 -2.12 1.40; Ru 2.44 0.10 1.26; Zr 1.26 2.56 0.97; Ru 0.49 0.11 3.07; Zr -0.84 -3.02 -0.65; Ru 1.15 -1.80 -2.55; Zr 2.85 -1.94 -0.30; Zr -1.46 1.83 2.64; Zr -1.19 1.04 -3.15; Ru 3.23 1.05 -1.02"}, "moving_most_across_the_top": "the guest", "at_the_end": {"neighbours": {"Ru": {"count": 8, "shortest_Å": 2.48, "mean_Å": 2.79}, "Zr": {"count": 5, "shortest_Å": 3.07, "mean_Å": 3.29}}, "charge_e": 1.34, "volume_Å³": 10.9, "moment_μB": 0.0}, "jump_Å": 2.63, "neighbours_left_behind": 8, "other_atoms_that_moved_over_1_Å": [], "band": [[0.0, 0.0], [0.2, 0.06], [0.7, 0.19], [1.3, 0.32], [1.9, 0.23], [2.4, 0.06], [2.6, -0.02]], "moved_with_spin": false, "rise_in_the_cell's_pressure_from_start_to_top_GPa": -0.11, "estimated_change_at_a_relaxed_volume_eV": {"barrier": -0.01}}}, {"hop": 4, "cell": 3, "between_sites_of": "Ru", "end_over_start_eV": {"r²SCAN": 0.78, "PBEsol": 0.73, "RPBE": 0.66}, "substitution_energy_eV": {"r²SCAN": 1.07, "PBEsol": 0.97, "RPBE": 0.98}, "binding_to_the_vacancy_eV": {"r²SCAN": -0.25, "PBEsol": -0.21, "RPBE": -0.23}, "activation_over_the_host's_own_atom_eV": {"r²SCAN": 0.9, "PBEsol": 0.71}, "barrier_of_the_host's_own_atom_eV": {"r²SCAN": 1.46, "PBEsol": 1.49, "RPBE": 1.38}, "vacancy's_formation_energy_with_no_guest_eV": {"PBEsol": 0.85, "RPBE": 0.92}, "log10_of_the_hop's_rate_per_s": {"100 °C": {"r²SCAN": -15.7, "PBEsol": -14.0, "RPBE": -14.5, "spread": 1.7}, "400 °C": {"r²SCAN": -2.7, "PBEsol": -1.8, "RPBE": -2.0, "spread": 0.9}}, "in_r²SCAN": {"with_no_vacancy": {"distance_from_the_site_Å": 0.4, "neighbours": {"Ru": {"count": 4, "shortest_Å": 2.45, "mean_Å": 2.8}, "Zr": {"count": 8, "shortest_Å": 2.8, "mean_Å": 3.02}}, "charge_e": 0.63, "volume_Å³": 13.6, "moment_μB": 0.0}, "at_the_start": {"neighbours": {"Ru": {"count": 3, "shortest_Å": 2.42, "mean_Å": 2.73}, "Zr": {"count": 8, "shortest_Å": 2.81, "mean_Å": 2.99}}, "charge_e": 0.18, "volume_Å³": 16.4, "moment_μB": 0.0, "atoms_near": "Ru 0.51 2.30 0.56; Ru -2.08 1.29 0.23; Zr 2.15 0.44 1.75; Zr 0.61 1.80 -2.08; Zr -2.34 -1.35 0.98; Zr -1.85 -0.33 -2.23; Zr 0.72 -2.33 1.67; Zr 2.35 -1.12 -1.55; Zr -0.74 0.36 2.98; Ru 2.93 1.34 -0.81; Zr -0.54 -3.06 -1.49"}, "at_the_top": {"neighbours": {"Ru": {"count": 4, "shortest_Å": 2.94, "mean_Å": 3.13}, "Zr": {"count": 8, "shortest_Å": 2.55, "mean_Å": 3.05}}, "charge_e": 0.17, "volume_Å³": 16.9, "moment_μB": 0.0, "atoms_near": "Zr -0.34 2.39 -0.80; Zr 2.22 -1.42 0.02; Zr -2.54 0.05 -1.11; Ru 2.27 1.79 0.55; Zr 1.29 0.63 2.61; Zr -1.14 -2.77 -0.36; Ru 0.57 -0.11 -2.99; Ru -0.29 2.63 1.78; Ru -2.55 1.75 1.26; Zr -2.61 -0.79 1.96; Zr 0.11 -2.06 2.86"}, "moving_most_across_the_top": "the guest", "at_the_end": {"neighbours": {"Ru": {"count": 3, "shortest_Å": 2.34, "mean_Å": 2.76}, "Zr": {"count": 8, "shortest_Å": 2.78, "mean_Å": 3.12}}, "charge_e": 0.56, "volume_Å³": 15.9, "moment_μB": 0.0}, "jump_Å": 3.07, "neighbours_left_behind": 6, "other_atoms_that_moved_over_1_Å": ["Zr 1.3"], "band": [[0.0, 0.0], [0.1, 0.21], [0.2, 0.71], [0.6, 1.42], [1.4, 2.04], [2.3, 1.86], [3.0, 1.28], [3.0, 1.35], [3.1, 1.2], [3.1, 0.92], [3.1, 0.72]], "moved_with_spin": false, "rise_in_the_cell's_pressure_from_start_to_top_GPa": -0.21, "estimated_change_at_a_relaxed_volume_eV": {"barrier": -0.01}}, "notes_on_the_results": {"doubts": ["At the end, a host atom lies over 1 Å from its place in the hop of the host's own atom."]}}], "run_times": ["r²SCAN relaxations and elastic bands in our DFT code, for a hop into a vacancy, 5 runs (99 atoms): 40 to 83 s each on one H100.", "searches for lower electronic states, and single points in r²SCAN, PBEsol and RPBE, in our DFT code, 6 runs (99 to 100 atoms): 42 to 120 s each on one H200.", "a search for paths on the learned potential PET-MAD-S 1.6, 4 runs (99 atoms): 355 to 542 s each on 4 vCPUs (Intel Xeon).", "searches for lower electronic states, and single points in r²SCAN, PBEsol and RPBE, in our DFT code, 9 runs (99 to 100 atoms): 43 to 169 s each on one H100.", "r²SCAN relaxations in our DFT code, of a guest on the host's site, 4 runs (100 atoms): 199 to 841 s each on 8 vCPUs (AMD EPYC, Intel Xeon).", "r²SCAN relaxations and elastic bands in our DFT code, for a hop into a vacancy, 3 runs (99 atoms): 30 to 33 s each on one H200.", "r²SCAN relaxation of an element's crystal in our DFT code, 3 runs (2 atoms): 12 s each on 8 vCPUs (AMD EPYC).", "PBEsol relaxation of an element's crystal in our DFT code, 3 runs (2 atoms): 8 to 9 s each on 8 vCPUs (AMD EPYC).", "RPBE relaxation of an element's crystal in our DFT code, 3 runs (2 atoms): 8 to 9 s each on 8 vCPUs (AMD EPYC)."]}